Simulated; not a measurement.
{"formula": "Cd2Si(P2O7)2", "space_group": "C2/c", "property": "Bader charges", "method": {"name": "r²SCAN, with Bader's analysis of the density", "program": "our DFT code", "known_error": "In our tests on over 100 crystals, our DFT code's and VASP's mean charges of an element differed by 0.01 e in the median, and by about 0.3 e at most, in perchlorates, where our DFT code's match a calculation with all the electrons."}, "notes": ["Sites are numbered by element in the order of the structure's list, and are given only where an element's atoms differ by 0.05 e or more.", "A Bader charge is not an oxidation state: in a salt it's usually smaller, and in an alloy it also counts how the atoms share the space.", "Our own script averages the atoms' charges, and gives any maximum of the density on a bond between two like atoms of a non-metal or metalloid to those atoms.", "The remaining notes are on the crystal's structure and ground state.", "The gap in r²SCAN is typically 20 to 30% too narrow, by our tests."], "caution": "The crystal's structure or ground state is in some doubt; see the notes after the results.", "values": {"mean_charges_e": {"Cd": 1.47, "Si": 3.38, "P": 3.89, "O": -1.56}, "charges_of_unlike_sites_e": {"O1": -1.64, "O2": -1.65, "O3": -1.6, "O4": -1.51, "O5": -1.52, "O6": -1.51, "O7": -1.52}, "mean_basin_volumes_Å3": {"Cd": 14.2, "Si": 2.7, "P": 2.8, "O": 16.3}}, "structure": {"cell": {"a": 17.321, "b": 5.171, "c": 12.545, "beta": 103.38}, "sites": [["Cd", "8f", 0.2446, 0.1561, 0.1317], ["Si", "4e", 0, 0.8588, 0.25], ["P", "8f", 0.118, 0.3543, 0.6295], ["P", "8f", 0.1314, 0.1746, 0.4139], ["O", "8f", 0.0415, 0.3237, 0.6751], ["O", "8f", 0.0636, 0.04, 0.3285], ["O", "8f", 0.089, 0.2114, 0.5139], ["O", "8f", 0.1323, 0.3663, 0.1146], ["O", "8f", 0.1476, 0.431, 0.3704], ["O", "8f", 0.1863, 0.1993, 0.6974], ["O", "8f", 0.2, 0.0086, 0.9508]], "relaxed_in": "r²SCAN", "starting_structure": "a calculated one from the Materials Project"}, "ground_state": {"method": "r²SCAN", "program": "our DFT code", "energy_above_hull_meV_per_atom": 4, "magnetic_order": "none"}, "notes_on_the_results": {"notes": ["The remaining notes are on the crystal's structure and ground state.", "Learned potentials relaxed some other structures of this formula and put them higher, and DFT didn't calculate them, so one may still be lower."]}, "run_times": {"this_property": ["Our DFT code, r²SCAN single point with Bader charges (42 atoms, 80 k-points): 34 s on 16 vCPUs (AMD EPYC)."]}}